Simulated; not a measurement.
{"formula": "Co2FeGe", "space_group": "P4/mmm", "property": "relaxed structure and formation energy", "method": {"name": "r²SCAN", "program": "dft", "known_error": "On magnetic metals in our tests, it missed measured formation enthalpies by 0.08 eV per atom and volumes by 2% on average. Its competing phases and elements may have used any of our builds. Put on one zero, their energies agreed within 0.13 meV per atom in nine of ten, but about one magnetic run in fifty ended in another state."}, "notes": ["A learned potential took the relaxation's first steps, and DFT finished it. No distortion of lower symmetry was looked for, except any that an order of spins or orbitals brings, so the crystal may be unstable against one.", "The hull is built from a list of measured and predicted phases of these elements, in the same method. Most of those were relaxed by a learned potential and then loosely by DFT, which in a few left the potential's cell as it was.", "In our tests the cohesive energies of 22 transition metals missed by 0.4 eV per atom on average, and a compound carries its elements' errors in proportion.", "The states at the Fermi level are averaged over about 0.1 eV.", "r²SCAN puts the magnetic metals Cr, Fe and Co too low in energy beside many of their compounds, so one that has been made can seem unstable, most of all where that element is among its competing phases. In our tests, the formation energies of CoSb, Co₂P, Zr₂Co, HfCo₂, FeGe, FeSi and Cr₃Si lay about 0.1 to 0.2 eV per atom above measured ones, but those of Pt's alloys with Cr or Fe (CrPt₃, FePt, FePt₃ and Fe₃Pt) lay about as far below.", "r²SCAN can give a metal moments that are too large, or that the real one lacks, and can choose the wrong order."], "structure": {"cell": {"a": 2.912, "c": 5.563}, "sites": [["Co", "2g", 0, 0, 0.2454], ["Fe", "1c", 0.5, 0.5, 0], ["Ge", "1d", 0.5, 0.5, 0.5]], "relaxed_in": "r²SCAN", "before_relaxation": {"source": "a calculated one from the Open Quantum Materials Database", "space_group": "P4/mmm", "cell": {"a": 2.938, "c": 5.529}, "sites": [["Co", "2g", 0, 0, 0.2475], ["Fe", "1c", 0.5, 0.5, 0], ["Ge", "1d", 0.5, 0.5, 0.5]]}}, "values": {"formation_energy_eV_per_atom": -0.09, "energy_above_hull_meV_per_atom": 115, "cohesive_energy_eV_per_atom": 4.59, "band_gap_eV": 0.0, "states_at_fermi_level_per_eV_per_atom": 0.23, "unenhanced_sommerfeld_coefficient_mJ_per_K2_per_mol_of_atoms": 0.54, "density_g_per_cm3": 8.67, "volume_Å3_per_atom": 11.79, "magnetic_order": "ferromagnetic", "kind_of_order_is_decided_in_this_method": true, "net_moment_μB_per_formula_unit": 6.03, "dimensions_of_bonding": 3, "is_polar": false, "nearest_neighbours_Å": {"Co–Fe": 2.47, "Co–Ge": 2.5}, "neighbours": {"Co": "4 Fe at 2.47 Å, 4 Ge at 2.50 Å and 6 Co (1 at 2.73, 1 at 2.83 and 4 at 2.91 Å)", "Fe": "8 Co at 2.47 Å, 2 Ge at 2.78 Å and 4 Fe at 2.91 Å", "Ge": "8 Co at 2.50 Å, 2 Fe at 2.78 Å and 4 Ge at 2.91 Å"}, "lowest_mixture_of_other_formulas": [{"formula": "Fe2Co3Ge", "space_group": "P-3m1", "share_of_atoms": 0.75, "formation_energy_eV_per_atom": -0.208, "structure_is_from": "Alexandria"}, {"formula": "CoGe", "space_group": "Pnma", "share_of_atoms": 0.25, "formation_energy_eV_per_atom": -0.104, "structure_is_by_analogy": true}], "energy_above_that_mixture_meV_per_atom": 92}, "measured": ["Measured on FeCo2Ge (Fm-3m): formation enthalpy -0.12 eV per atom (give or take 0.022, at 298 K, by direct synthesis calorimetry).", "Measured on Co2FeGe (Fm-3m): formation enthalpy -46.39 kJ/mol (powder, 298 K, high-temperature direct synthesis calorimetry).", "Measured on FeCo2Ge (Fm-3m): saturation moment per atom 1.427 μB (polycrystal, 1.8 K, VSM).", "Measured on FeCo2Ge (Fm-3m): saturation moment per atom 1.525 μB (polycrystal, magnetometry)."], "notes_on_the_results": {"notes": ["The formation energy is relative to ferromagnetic fcc Co (lower in r²SCAN than its usual form), ferromagnetic bcc Fe and diamond Ge.", "The crystal lies 115 meV per atom above another structure of this formula, one from the Materials Project in space group Fm-3m. That structure has a formation energy of −0.205 eV per atom and 11.6 Å³ per atom, and is listed with 4 atoms in its primitive cell. On its own mesh of k-points, that structure's gap is zero in r²SCAN. The Materials Project or the COD lists a sample in that space group."]}, "run_times": {"relaxation_and_ground_state": ["The learned potential PET-OMat, first guess at the structure, which DFT may not use (4 atoms): 9 s on 4 vCPUs (AMD EPYC).", "r²SCAN single point, 16 runs: from 4 s (4 atoms, 968 k-points, light settings) to 48 s (8 atoms, 512 k-points, spin-polarised, light settings) on 4 vCPUs, summing to 5.0 min.", "r²SCAN single point, 3 runs (spin-polarised, light settings): from 4 s (8 atoms, 500 k-points) to 21 s (16 atoms, 256 k-points) on 16 vCPUs, summing to 36 s.", "r²SCAN relaxation (4 atoms, 810 k-points, spin-polarised, 6 steps): 22 s on 4 vCPUs (Intel Xeon).", "r²SCAN relaxation, 3 runs (spin-polarised): from 7 s (8 atoms, 392 k-points, 7 steps) to 62 s (8 atoms, 400 k-points, 8 steps) on 16 vCPUs, summing to 86 s.", "r²SCAN single point with band energies (4 atoms, 4,536 k-points, bands at 369 k-points, spin-polarised): 15 s on 16 vCPUs (Intel Xeon).", "Together these used 59 vCPU-minutes."]}}